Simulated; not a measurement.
{"formula": "VRu2Rh5", "space_group": "Fmm2", "property": "optical response and colour of a metal", "method": {"name": "r²SCAN", "program": "dft", "known_error": "In our tests on 21 metals, its reflectance near 633 nm missed the measured one by 4 percentage points in the median, but by 19 to 28 in copper, TiN and AuAl₂, and in an earlier test by 38 in VN."}, "notes": ["The spectrum is that of independent particles, without local fields or spin–orbit coupling. The free electrons' damping isn't calculated, but taken as 0.1 eV. The transitions between bands are smeared by 0.1 eV, and their lifetimes, which would smooth peaks and dips, are left out.", "A reflectance is a flat surface's at normal incidence, and the colour is that of its mirror reflection in daylight. They and ε are means over polarisations. The film is free-standing and has that mean ε, and the sunlight is AM1.5G. The sphere is far smaller than the wavelength, and a value for a range is a mean over photon energy.", "The lowest plasmon is taken as the first energy at which ε₁ rises through zero with an ε₂ under 2, or under 5 if that zero is sharp. The strongest peak of energy loss can lie far higher. Over 8 eV ε₁ often grazes zero, so the plasmon can be many eV wide, and another zero could have counted. Its energy hasn't been tested against measurement."], "structure": {"cell": {"a": 5.378, "b": 8.579, "c": 9.386}, "sites": [["V", "4a", 0, 0, 0], ["Ru", "8c", 0, 0.247, 0.1587], ["Rh", "4a", 0, 0, 0.4971], ["Rh", "8b", 0.25, 0.25, 0.4116], ["Rh", "8d", 0.2506, 0, 0.2438]], "relaxed_in": "r²SCAN", "starting_structure": "a calculated one from the Alexandria database"}, "values": {"unscreened_plasma_energy_of_free_electrons_eV": 4.69, "least_unscreened_plasma_energy_over_polarisations_eV": 4.04, "polarisation_of_plasmon_and_onset": "along a", "lowest_plasmon_eV": 10.01, "interband_onset_eV": null, "reflectance_percent": {"450 nm": 73, "550 nm": 72, "633 nm": 72, "650 nm": 72}, "permittivity_at_633_nm": {"ε1": -15, "ε2": 47}, "interband_ε2": {"0.5 eV": 159, "0.75 eV": 102, "1 eV": 83, "1.25 eV": 73, "1.5 eV": 62, "2 eV": 46, "3 eV": 26, "5 eV": 7.2}, "plasmonic_quality_−ε1/ε2_at_633_nm": 0.32, "colour_CIELAB": {"L*": 88, "a*": 0, "b*": -1, "C*": 1}, "sunlight_absorbed_by_an_opaque_piece_percent": 26, "daylight_through_a_10_nm_film_percent": 8, "width_of_hyperbolic_range_eV": 0.0, "absorption_of_a_small_sphere_in_water_um2_per_um3": {"400 to 700 nm": 6.3, "700 to 1350 nm": 2.1}, "mean_interband_ε2_from_800_to_2500_nm": 89}, "ground_state": {"method": "r²SCAN", "program": "dft", "energy_above_hull_meV_per_atom": 52, "magnetic_order": "none"}, "notes_on_the_results": {"notes": ["The free electrons' plasma energy is 4.69 eV (5.3 along a, 4.0 along b and 4.7 along c). The plasmon is given for light polarised along a, where the crystal conducts best. With the transitions between bands, the lowest plasmon lies at 10.01 eV, where that polarisation's ε₁ rises through zero and ε₂, with the free electrons' part, is 1.1.", "For light polarised along a, the ε₂ of the transitions between bands is already over 1 at 0.3 eV, the lowest energy that is looked at, so no onset is given. A clear window, in which it stays under 1 just above the plasmon, is looked for only where the plasmon lies under 5 eV.", "At 633 nm, depending on the polarisation, it reflects 70% along a, 76% along b and 70% along c, a contrast of 7 points by the unrounded values.", "The absorption of a small sphere of it in water has no strong, clear peak between 0.5 and 5 eV, but rises to 45 μm² per μm³ by 5 eV. The sphere's plasmon needs ε₁ near −3.5 and a small ε₂."]}, "run_times": {"this_property": ["r²SCAN single point with independent-particle optics (8 atoms, 576 k-points, 288-point k-mesh for the optics, 142 bands, k·p interpolation between the k-points): 3.6 min on 4 vCPUs (Intel Xeon)."]}}